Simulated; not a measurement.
{"formula": "Fe3ZnC", "space_group": "R-3m", "property": "plasma frequency and Fermi velocity", "method": {"name": "r²SCAN", "program": "The DFT code and BoltzTraP2 26.3.1", "known_error": "In our tests on 28 metals, its plasma frequencies missed the measured ones by 13% in the median and were mostly too high, most of all in the magnets Fe and FeSn, at 1.7 and 2.6 times the measured."}, "notes": ["BoltzTraP2 interpolated the bands from 198 irreducible k-points. The sums over the Fermi surface are at 300 K, without spin–orbit coupling. The plasma frequency is Drude's, unscreened. All electrons are taken to have one mean free path λ, which isn't calculated. Correlations that make electrons heavier are left out.", "These are the figures of the magnetic order that is given, and can change much with that order.", "The remaining notes are on the crystal's structure and ground state.", "r²SCAN puts the magnetic metals Cr, Fe and Co too low in energy beside many of their compounds, so one that has been made can seem unstable, most of all where that element is among its competing phases.", "r²SCAN can give a metal moments that are too large, or that the real one lacks, and can choose the wrong order."], "structure": {"cell": {"a": 5.298, "c": 6.99}, "sites": [["Fe", "9d", 0.5, 0, 0.5], ["Zn", "3b", 0, 0, 0.5], ["C", "3a", 0, 0, 0]], "relaxed_in": "r²SCAN", "starting_structure": "a calculated one from the Materials Project"}, "values": {"plasma_frequency_eV": 2.69, "rms_fermi_velocity_1e5_m_per_s": 3.09, "resistivity_times_mean_free_path_1e-16_ohm_m2": 22.0, "lowest_plasma_frequency_eV": 2.69, "highest_plasma_frequency_eV": 2.69, "resistivity_times_mean_free_path_along_best_axis_1e-16_ohm_m2": 21.8, "resistivity_times_mean_free_path_along_worst_axis_1e-16_ohm_m2": 22.1}, "ground_state": {"method": "r²SCAN", "program": "dft", "energy_above_hull_meV_per_atom": 97, "magnetic_order": "antiferromagnetic"}, "notes_on_the_results": {"notes": ["The plasma frequency is 2.69 eV in the ab plane and 2.69 along c, with a root mean square of 2.69.", "The resistivity times λ is 22.1 × 10⁻¹⁶ Ω m² in the ab plane and 21.8 along c, with a harmonic mean of 22.0.", "The remaining notes are on the crystal's structure and ground state.", "The crystal's relaxation began in space group Pm-3m with 5 atoms in the primitive cell, and didn't keep that symmetry."]}, "run_times": {"this_property": ["r²SCAN single point with band energies, 3 runs (10 atoms, 800 k-points, spin-polarised): from 20 s (bands at 198 k-points) to 53 s (bands at 320 k-points) on 16 vCPUs, summing to 1.9 min.", "BoltzTraP2, band interpolation and Boltzmann transport, 2 runs (10 atoms, 10 bands): 7 s (85 irreducible k-points) and 7 s (198 irreducible k-points) on 4 vCPUs (AMD EPYC).", "Together these used 31 vCPU-minutes."]}}